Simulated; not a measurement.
{"formula": "Ni5RuZn4", "space_group": "P4/mmm", "property": "Mössbauer parameters", "of": {"nucleus": "99Ru"}, "method": {"name": "r²SCAN", "program": "dft", "known_error": "In our tests its isomer shifts missed 11 measured ones by 0.06 mm/s on average, of a range of 1.9."}, "notes": ["The parameters are for atoms at rest. Velocities are for the γ ray of 89.4 keV. The coupling is eQVzz, for the excited level's tabulated quadrupole moment Q of +231 mb (Stone, IAEA, INDC(NDS)-0833, 2021).", "The hyperfine field rests on the calculated magnetic order, leaves out its orbital and dipolar parts, which can be as large, and isn't given as a value. In our tests on two oxides, with parallel spins, it was 0.9 and 2.9 times the measured one.", "The isomer shift is against Ru metal, from the density at the nucleus by a straight line that is fitted to the measured shifts of 11 sites. Four of those are complex ions, which we calculated in salts of our own choice. We haven't compared this nucleus's calculated couplings with measured ones.", "The gradients are those of the magnetic state, whose order, uneven filling of the orbitals or slight distortion can give a site a gradient or an asymmetry that the structure's symmetry forbids."], "caution": "The crystal's structure or ground state is in some doubt; see the notes after the results.", "values": {"sites": {"Ru": {"isomer_shift_mm_per_s": -0.01, "quadrupole_coupling_mm_per_s": -0.09, "Vzz_1e21_V_per_m2": -1.1, "asymmetry": 0, "Vzz_axis": "along c", "contact_hyperfine_field_T": null}}}, "structure": {"cell": {"a": 2.625, "c": 16.92}, "sites": [["Ni", "1a", 0, 0, 0], ["Ni", "2g", 0, 0, 0.1966], ["Ni", "2g", 0, 0, 0.3965], ["Ru", "1d", 0.5, 0.5, 0.5], ["Zn", "2h", 0.5, 0.5, 0.0983], ["Zn", "2h", 0.5, 0.5, 0.2953]], "relaxed_in": "r²SCAN", "starting_structure": "a calculated one from the Alexandria database"}, "ground_state": {"method": "r²SCAN", "program": "dft", "energy_above_hull_meV_per_atom": 43, "magnetic_order": "ferromagnetic", "kind_of_order_is_decided_in_this_method": false}, "notes_on_the_results": {"notes": ["At Ru the calculation gives a contact hyperfine field of −11.5 T, counted as positive along the crystal's net spin moment.", "By Löwdin's projections, Ru's d orbitals hold 7.34 electrons, and dxy + dx²−y² − (dxz + dyz)/2 − dz² is −0.07, with z along the axis of Vzz. These counts move charge from anions to cations, so they compare only between sites with like neighbours, and to about 0.03 electron. A positive imbalance makes Vzz more positive, but uneven p orbitals, which aren't counted, often outweigh it.", "The remaining notes are on the crystal's structure and ground state.", "The magnetic order is undecided, since the lowest states are too close to rank with confidence. DFT often gives a metal weak moments that the real one lacks, so this one's may not be real.", "The ground state leaves out spin–orbit coupling, which is strong on Ru, and can change or remove the moments, and with them the order and any gap."]}, "run_times": {"this_property": ["r²SCAN single point with electric field gradients, 2 runs (10 atoms, spin-polarised): 68 s (1,734 k-points) and 1.9 min (3,456 k-points) on 16 vCPUs (AMD EPYC).", "r²SCAN single point (10 atoms, 676 k-points, spin-polarised): 2.4 min on 4 vCPUs (AMD EPYC).", "Together these used 58 vCPU-minutes."]}}